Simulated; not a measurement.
{"formula": "BaB12H12", "space_group": "P31c", "property": "effective masses", "method": {"name": "r²SCAN without spin–orbit coupling or phonons, as the bare bands' conductivity masses, averaged over each edge's carriers at 300 K", "program": "The DFT code and BoltzTraP2 26.3.1", "known_error": "We have no test on bands as narrow as its holes', whose masses depend strongly on the functional, and whose real carriers often hop as small polarons, while in our tests the electrons' masses of 12 semiconductors were 8% off HSE06's."}, "notes": ["A carrier's mass is the harmonic mean over directions.", "The distance to the next band is the least at one k-point, among the states within 0.1 eV of the edge.", "A density-of-states mass gives the effective density of states at 300 K, and can lie under the conductivity mass where a band isn't parabolic.", "Coordinates of k are in the reciprocal axes of the conventional cell.", "The remaining notes are on the crystal's structure and ground state.", "The gap in r²SCAN is typically 20 to 30% too narrow, by our tests."], "caution": "Some of these results are doubtful; see the notes after them.", "structure": {"cell": {"a": 7.292, "c": 11.776}, "sites": [["Ba", "2b", "1/3", "2/3", -0.0003], ["B", "6c", 0.0848, 0.4711, 0.3477], ["B", "6c", 0.1365, 0.7194, 0.4023], ["B", "6c", 0.1797, 0.5448, 0.4887], ["B", "6c", 0.2121, 0.6998, 0.2613], ["H", "6c", 0.0016, 0.7596, 0.9223], ["H", "6c", 0.0739, 0.4586, 0.5706], ["H", "6c", 0.0902, 0.4223, 0.8249], ["H", "6c", 0.1243, 0.7243, 0.1816]], "relaxed_in": "r²SCAN", "starting_structure": "a calculated one from the Materials Project"}, "values": {"electron_mass_mₑ": 1.0, "electron_masses_by_direction_mₑ": {"in the ab plane": 1.1, "along c": 0.92}, "electron_density_of_states_mass_mₑ": 0.85, "effective_density_of_conduction_states_at_300_K_per_cm3": 2e+19, "conduction_bottom_at": "Γ", "distance_to_the_next_conduction_band_eV": 0.06, "hole_mass_mₑ": 10, "hole_masses_by_direction_mₑ": {"in the ab plane": 10, "along c": 9.4}, "hole_density_of_states_mass_mₑ": 19, "effective_density_of_valence_states_at_300_K_per_cm3": 2.1e+21, "valence_top_at": "H", "distance_to_the_next_valence_band_eV": 0.0}, "ground_state": {"method": "r²SCAN", "program": "dft", "energy_above_hull_meV_per_atom": 0, "magnetic_order": "none"}, "notes_on_the_results": {"notes": ["HSE06 puts the valence top near k = (0.37, −0.18, 0.24), so the holes' masses may differ from these."]}, "run_times": {"this_property": ["r²SCAN single point with band energies, 5 runs (50 atoms, 32 k-points): from 15 s (bands at 24 k-points) to 73 s (bands at 320 k-points) on 16 vCPUs (AMD EPYC), summing to 4.0 min.", "r²SCAN single point with band energies (50 atoms, 32 k-points, bands at 1 k-point): 27 s on 4 vCPUs (AMD EPYC).", "BoltzTraP2, band interpolation and Boltzmann transport (50 atoms, 23 bands, 197 irreducible k-points): 6 s on 4 vCPUs (AMD EPYC).", "Together these used 66 vCPU-minutes."]}}